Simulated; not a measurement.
{"formula": "Zn3Mn9O16", "space_group": "P-4m2", "property": "band gap and magnetic moments under pressure", "method": {"name": "r²SCAN+U (U = 1.7 eV on Mn), from cells of slightly less and more volume with the shape and atoms relaxed, at 0 K", "program": "dft", "known_error": "In our tests of r²SCAN on nine mostly stiff crystals without moments, the gap's dE/d ln V was on average 1.0 eV from the measured one and its dE/dP 7 meV per GPa, though a soft crystal's error per GPa can be many times that, and those tests say nothing of a magnet's slopes."}, "notes": ["The remaining notes are on the crystal's structure and ground state.", "In our tests on oxides, the gap in r²SCAN with a U missed measured ones by 0.5 eV on average, and was about as often too wide as too narrow.", "r²SCAN+U can choose the wrong magnetic order, or give one to a crystal that really has none."], "caution": "The crystal's structure or ground state is in some doubt; see the notes after the results.", "values": {"gap_slope_with_pressure_meV_per_GPa": -14.1, "gap_slope_with_log_volume_eV": 2.12, "least_direct_gap_slope_with_log_volume_eV": 2.09, "log_moment_slope_with_log_volume": 0.2, "hydrostatic_bulk_modulus_GPa": 150}, "structure": {"cell": {"a": 5.735, "c": 9.323}, "sites": [["Zn", "1a", 0, 0, 0], ["Zn", "2g", 0, 0.5, 0.2489], ["Mn", "1c", 0.5, 0.5, 0.5], ["Mn", "4j", 0.2489, 0, 0.3721], ["Mn", "4k", 0.2496, 0.5, 0.8763], ["O", "4j", 0.2271, 0, 0.6207], ["O", "4j", 0.2738, 0, 0.1278], ["O", "4k", 0.2222, 0.5, 0.635], ["O", "4k", 0.2742, 0.5, 0.1204]], "relaxed_in": "r²SCAN+U (U = 1.7 eV on Mn)", "starting_structure": "a calculated one from the Materials Project"}, "ground_state": {"method": "r²SCAN+U", "program": "dft", "energy_above_hull_meV_per_atom": 0, "band_gap_eV": 1.37, "magnetic_order": "ferrimagnetic", "kind_of_order_is_decided_in_this_method": false}, "notes_on_the_results": {"notes": ["With 2% less and more volume (steps of 0.02 in ln V), and the shape and atoms relaxed, in the same magnetic order, the pressure changes by +3.17 and −2.83 GPa, which is a bulk modulus of 150 GPa. Each 1% of volume changes a by 0.23% and c by 0.54%.", "The r²SCAN+U gap changes by −43 meV when squeezed and by +42 meV when stretched, so dE/d ln V is 2.12 eV and dE/dP is −14.1 meV per GPa.", "The least direct gap changes by −42 meV when squeezed and by +41 meV when stretched, so its dE/d ln V is 2.09 eV and its dE/dP is −13.9 meV per GPa.", "The integral of the spin density's size, which is 1.34 μB per atom, changes by −0.40% when squeezed and by +0.39% when stretched, so d ln m/d ln V is 0.20. The net moment doesn't change.", "The remaining notes are on the crystal's structure and ground state.", "The magnetic order is undecided, since most of the net moment is that of Mn spins, alone or in chains or layers, on which the other spins' couplings largely cancel, and no order was obtained that differs only in that these alternate.", "In its magnetic order, a distortion strains the crystal by up to 0.4% and shifts atoms by up to 0.01 Å, which is averaged out in the structure that is given."]}, "run_times": {"this_property": ["r²SCAN+U relaxation in a fixed cell, 7 runs (28 atoms, 128 k-points, spin-polarised): from 52 s (3 steps) to 4.4 min (5 steps) on 16 vCPUs, summing to 16 min.", "r²SCAN+U single point with band energies, 3 runs (28 atoms, 128 k-points, spin-polarised): from 32 s (bands at 60 k-points) to 87 s (bands at 72 k-points) on 16 vCPUs, summing to 2.6 min.", "Together these used 4.8 vCPU-hours."]}}